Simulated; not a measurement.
{"formula": "KTl2Br4", "space_group": "P2/m", "property": "magnetic ground state among collinear orders", "method": {"name": "r²SCAN+rVV10", "program": "dft", "known_error": "On insulators without a U in our tests, it told rightly whether a magnet has a net moment or is an antiferromagnet in 124 of 135, missed measured ordered moments by 0.4 μB on average, and gave an order to 9 of 22 that really have none. Its competing phases and elements may have used any of our builds. Put on one zero, their energies agreed within 0.13 meV per atom in nine of ten, but about one magnetic run in fifty ended in another state."}, "notes": ["The moments are spins alone, and a site's is that within a sphere whose radius is about 0.4 of its atom's shortest bond.", "A label such as Tl1 counts that element's sites, in the structure's order.", "The values with spin–orbit coupling rest on a further run, with no atom moved and the spins started along c. All the others leave it out."], "caution": "Some of these results are doubtful; see the notes after them.", "structure": {"cell": {"a": 8.054, "b": 4.409, "c": 8.107, "beta": 107.41}, "sites": [["K", "1a", 0, 0, 0], ["Tl", "1e", 0.5, 0.5, 0], ["Tl", "1g", 0.5, 0, 0.5], ["Br", "2m", 0.2821, 0, 0.7852], ["Br", "2n", 0.2664, 0.5, 0.2243]], "relaxed_in": "r²SCAN+rVV10", "starting_structure": "a calculated one from the Alexandria database"}, "values": {"magnetic_order": "antiferromagnetic", "kind_of_order_is_decided_in_this_method": true, "net_moment_μB_per_formula_unit": 0.0, "site_moments_μB": {"Tl1": [0.26, -0.26], "Br1": [0.18, -0.18], "Br2": [0.1, -0.1]}, "with_spin_orbit": {"sizes_of_spin_moments_μB": {"Tl": {"from": 0.0, "to": 0.26}, "Br": 0.13}}, "without_it_on_the_same_k_points": {"sizes_of_spin_moments_μB": {"Tl": {"from": 0.0, "to": 0.26}, "Br": 0.14}}, "list_of_orders": [{"order": "the ground state's order (spins opposed in none of the Tl1–Tl1 pairs at 4.41 Å, none of the Br1–Br1 pairs at 5.44 Å and all at 6.51 Å)", "energy_meV_per_magnetic_atom": -1.9}, {"order": "spins opposed in none of the Tl1–Tl1 pairs at 4.41 Å, all of the Br1–Br1 pairs at 5.44 Å and all at 6.51 Å", "energy_meV_per_magnetic_atom": -1.4}, {"order": "spins opposed in none of the Tl1–Tl1 pairs at 4.41 Å, all of the Br1–Br1 pairs at 5.44 Å and none at 6.51 Å", "energy_meV_per_magnetic_atom": -0.6}, {"order": "parallel spins", "energy_meV_per_magnetic_atom": 0}]}, "ground_state": {"method": "r²SCAN+rVV10", "program": "dft", "energy_above_hull_meV_per_atom": 104}, "notes_on_the_results": {"notes": ["By their coarse meshes of k-points, the list's energies can be several meV off.", "Spins are parallel out to 6.05 Å, and opposed in all of the Br1–Br1 pairs at 6.50 Å and in all at 6.59 Å. The spins form alternating (1 0 −1) layers, 6.5 Å apart.", "This is the lowest state found from 18 collinear starts. The list's distances and energies, per magnetic atom, are from rougher runs with fewer k-points, on the structure relaxed from parallel spins. With the two compared states relaxed and with the full k-points, this state lies 2.2 meV per magnetic atom below parallel spins. The list leaves out further states, from +0.8 up. The atoms that count as magnetic here are half of the Tl and half of the Br.", "In r²SCAN+rVV10, a gap as narrow as this crystal's is often half the real one, or less.", "By the formula's charges, its Tl has a partly filled s shell, so in the real crystal those ions may split into two valences, and have no moments. In our tests the lowest forms of BaBiO₃, SrBiO₃ and BiO₂ had two Bi sites and no moments."]}}